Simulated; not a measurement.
{"formula": "Ba2Mg12Si7", "space_group": "P-6", "property": "band gap under pressure", "method": {"name": "r²SCAN, from cells of slightly less and more volume with the shape and atoms relaxed, at 0 K", "program": "dft", "known_error": "In our tests of r²SCAN on nine mostly stiff crystals without moments, the gap's dE/d ln V was on average 1.0 eV from the measured one and its dE/dP 7 meV per GPa, though a soft crystal's error per GPa can be many times that."}, "caution": "Some of these results are doubtful; see the notes after them.", "structure": {"cell": {"a": 11.01, "c": 4.378}, "sites": [["Ba", "1a", 0, 0, 0], ["Ba", "1d", "1/3", "2/3", 0.5], ["Mg", "3j", 0.0935, 0.3891, 0], ["Mg", "3j", 0.3913, 0.2141, 0], ["Mg", "3k", 0.0506, 0.7616, 0.5], ["Mg", "3k", 0.5436, 0.1187, 0.5], ["Si", "1e", "2/3", "1/3", 0], ["Si", "3j", 0.0771, 0.6318, 0], ["Si", "3k", 0.2615, 0.0414, 0.5]], "relaxed_in": "r²SCAN", "starting_structure": "a guess, made by putting other elements into another crystal's structure, and relaxing or resizing it with learned potentials"}, "values": {"gap_slope_with_pressure_meV_per_GPa": -5.9, "gap_slope_with_log_volume_eV": 0.32, "least_direct_gap_slope_with_log_volume_eV": 0.62, "hydrostatic_bulk_modulus_GPa": 54.2}, "ground_state": {"method": "r²SCAN", "program": "dft", "energy_above_hull_meV_per_atom": 4, "band_gap_eV": 0.07, "magnetic_order": "none"}, "notes_on_the_results": {"notes": ["With 1% less and more volume (steps of 0.01 in ln V), and the shape and atoms relaxed, the pressure changes by +0.55 and −0.53 GPa, which is a bulk modulus of 54.2 GPa. Each 1% of volume changes a by 0.33% and c by 0.33%.", "The r²SCAN gap changes by −3 meV when squeezed and by +3 meV when stretched, so dE/d ln V is 0.32 eV and dE/dP is −5.9 meV per GPa.", "The least direct gap changes by −6 meV when squeezed and by +6 meV when stretched, so its dE/d ln V is 0.62 eV and its dE/dP is −11.5 meV per GPa.", "A slope of under 1 eV in the volume is within the method's error, so even its sign is unsure.", "The remaining notes are on the crystal's structure and ground state.", "Learned potentials relaxed some other structures of this formula and put them higher, and DFT didn't calculate them, so one may still be lower.", "In r²SCAN, a gap as narrow as this crystal's is often half the real one, or less."]}, "run_times": {"this_property": ["r²SCAN relaxation in a fixed cell, 5 runs (21 atoms, 144 k-points): from 12 s (1 step) to 22 s (4 steps) on 16 vCPUs (AMD EPYC), summing to 87 s.", "r²SCAN single point with band energies, 3 runs (21 atoms, 63 k-points, bands at 64 k-points): 15 to 27 s each on 16 vCPUs (AMD EPYC), summing to 68 s.", "Together these used 41 vCPU-minutes."]}}